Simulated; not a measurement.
{"material": "amorphous Al₂Zn₂O₅ on GaN", "family": "amorphous insulators on GaN and silicon carbide", "design": {"channel": "GaN", "host": "Zn", "guest": "Al", "share": 0.5, "nitrogen": 0}, "what": "one periodic stack of amorphous Al₂Zn₂O₅ and GaN(0001), with two interfaces", "formula": "Al30Ga120Zn30H18N120O84", "method": "Quenched from the melt with the learned potential PET-MAD, and partly relaxed in r²SCAN with the channel's inner planes held. The barriers use this stack's line-up, HSE06 edges for the channel, and dielectric-dependent PBE0 edges for the vibrating glass. The channel is two mirrored halves, whose backs are capped with hydrogen and face each other across a gap.", "check_against_measurements": {"summary": "Barriers for holes were compared with 18 photoemission values from three groups, mostly of simple oxides on GaN. A change of insulator within one group's values was 0.63 eV off, against 1.03 eV for predicting no change, but among the metal oxides alone it was hardly better than predicting no change. Barriers for electrons failed the same check (1.6 eV off, no better than no change), and oxynitrides, the interface's own dipole and the other properties are unchecked.", "properties": {"barrier for holes": {"bar": "missed, with an error in a change of 0.63 eV, where 0.5 was allowed and predicting no change gives 1.03", "least_change_taken_as_resolved": "0.65 eV"}}, "failed": {"barrier for electrons": "an error in a change of 1.63 eV, against a bar of 0.50 and 1.60 for predicting no change"}}, "known_limit": "Against 12 measured cases on GaN and SiC, ten of this method's conduction edges were within about 0.8 eV, as often high as low. MgO's was about 3 eV too low, and that of an oxide of Al and Ti 1.5 eV too high. So a change in the barrier for electrons between insulators was no better than predicting none.", "caveats": ["By our own rule, a cell is partly crystallised if its cations' strongest Bragg peak is over half a perfect crystal's. Glassy ones have 0.15 to 0.4 of it, and some lie between.", "The hybrid's gaps of these glasses can miss those of real films by about 2 eV either way. Silica's is 9.9 eV against a measured 8.9 (Afanas'ev and Stesmans, 2000), and MgO's barriers on GaN are 2.3 eV for holes and 0.1 for electrons, against a measured 1.2 and 2.8 (Supardan and colleagues, 2019)."], "against_photoemission": "This very pair wasn't compared. In the check's Al₂O₃ on GaN, the insulator's conduction edge over the channel's valence edge is 0.13 eV above the median of 3 series of measurements (whose values span 0.8 eV), and the barrier for holes is within 0.1 eV of the median of 2 series of measurements (whose values span 0.8 eV). In the check's Al₀.₆₄Ti₀.₃₆O₁.₆₈ on GaN, the insulator's conduction edge over the channel's valence edge is 1.55 eV above one group's measured value, and the barrier for holes is 0.66 eV above one group's measured value. In the check's ZnO on GaN, the barrier for holes is 0.71 eV below one group's measured value. This design may miss by another amount.", "quench_ps": 13.8, "partly_crystallised": false, "strongest_bragg_peak_of_the_cations": 0.194, "barriers_ev": {"electrons": 0.777, "holes": 1.366}, "r2scan_gap_at_one_k_point_ev": 1.848, "largest_force_left_ev_angstrom": 0.104, "structure_from_learned_potential": {"lattice_angstrom": [[9.567, 5.524, 0.0], [-9.567, 5.524, 0.0], [0.0, 0.0, 48.437]], "sites_fractional": [["Ga", 0.002, 0.5013, 0.5784], ["Ga", 0.1667, 0.8315, 0.5792], ["Ga", 0.0016, 0.9986, 0.5772], ["Ga", 0.1742, 0.3333, 0.5788], ["Ga", 0.3364, 0.667, 0.5791], ["Ga", 0.3431, 0.1716, 0.5805], ["Ga", 0.5051, 0.5049, 0.5803], ["Ga", 0.6643, 0.8338, 0.5772], ["Ga", 0.4993, 0.9994, 0.5803], ["Ga", 0.6712, 0.3317, 0.578], ["Ga", 0.8348, 0.6659, 0.5803], ["Ga", 0.8389, 0.1719, 0.577], ["N", 0.1696, 0.6666, 0.566], ["N", 0.3333, 0.0019, 0.5665], ["N", 0.1721, 0.1656, 0.5668], ["N", 0.3375, 0.5004, 0.5659], ["N", 0.4982, 0.834, 0.5653], ["N", 0.5055, 0.338, 0.5665], ["N", 0.6705, 0.6685, 0.5663], ["N", 0.836, 0.0012, 0.565], ["N", 0.6676, 0.164, 0.5657], ["N", 0.8351, 0.501, 0.5656], ["N", 0.9993, 0.831, 0.5659], ["N", 0.0087, 0.3374, 0.5655], ["Ga", 0.1673, 0.6667, 0.5257], ["Ga", 0.3334, 0.0004, 0.5261], ["Ga", 0.168, 0.1667, 0.5258], ["Ga", 0.3342, 0.5004, 0.5257], ["Ga", 0.4993, 0.8336, 0.5254], ["Ga", 0.5004, 0.3341, 0.526], ["Ga", 0.6673, 0.6664, 0.5258], ["Ga", 0.8335, 1.0, 0.5251], ["Ga", 0.666, 0.1656, 0.5254], ["Ga", 0.8336, 0.5005, 0.5255], ["Ga", 0.9996, 0.8323, 0.5256], ["Ga", 0.0016, 0.3343, 0.5253], ["N", 0.0, 0.5, 0.5124], ["N", 0.1667, 0.8333, 0.5124], ["N", 0.0, 0.0, 0.5124], ["N", 0.1667, 0.3333, 0.5124], ["N", 0.3333, 0.6667, 0.5124], ["N", 0.3333, 0.1667, 0.5124], ["N", 0.5, 0.5, 0.5124], ["N", 0.6667, 0.8333, 0.5124], ["N", 0.5, 0.0, 0.5124], ["N", 0.6667, 0.3333, 0.5124], ["N", 0.8333, 0.6667, 0.5124], ["N", 0.8333, 0.1667, 0.5124], ["Ga", 0.0, 0.5, 0.472], ["Ga", 0.1667, 0.8333, 0.472], ["Ga", 0.0, 0.0, 0.472], ["Ga", 0.1667, 0.3333, 0.472], ["Ga", 0.3333, 0.6667, 0.472], ["Ga", 0.3333, 0.1667, 0.472], ["Ga", 0.5, 0.5, 0.472], ["Ga", 0.6667, 0.8333, 0.472], ["Ga", 0.5, 0.0, 0.472], ["Ga", 0.6667, 0.3333, 0.472], ["Ga", 0.8333, 0.6667, 0.472], ["Ga", 0.8333, 0.1667, 0.472], ["N", 0.1667, 0.6667, 0.4588], ["N", 0.3333, 1.0, 0.4588], ["N", 0.1667, 0.1667, 0.4588], ["N", 0.3333, 0.5, 0.4588], ["N", 0.5, 0.8333, 0.4588], ["N", 0.5, 0.3333, 0.4588], ["N", 0.6667, 0.6667, 0.4588], ["N", 0.8333, 1.0, 0.4588], ["N", 0.6667, 0.1667, 0.4588], ["N", 0.8333, 0.5, 0.4588], ["N", 0.0, 0.8333, 0.4588], ["N", 1.0, 0.3333, 0.4588], ["Ga", 0.1667, 0.6667, 0.4184], ["Ga", 0.3333, 1.0, 0.4184], ["Ga", 0.1667, 0.1667, 0.4184], ["Ga", 0.3333, 0.5, 0.4184], ["Ga", 0.5, 0.8333, 0.4184], ["Ga", 0.5, 0.3333, 0.4184], ["Ga", 0.6667, 0.6667, 0.4184], ["Ga", 0.8333, 1.0, 0.4184], ["Ga", 0.6667, 0.1667, 0.4184], ["Ga", 0.8333, 0.5, 0.4184], ["Ga", 0.0, 0.8333, 0.4184], ["Ga", 1.0, 0.3333, 0.4184], ["N", 0.0, 0.5, 0.4052], ["N", 0.1667, 0.8333, 0.4052], ["N", 0.0, 0.0, 0.4052], ["N", 0.1667, 0.3333, 0.4052], ["N", 0.3333, 0.6667, 0.4052], ["N", 0.3333, 0.1667, 0.4052], ["N", 0.5, 0.5, 0.4052], ["N", 0.6667, 0.8333, 0.4052], ["N", 0.5, 0.0, 0.4052], ["N", 0.6667, 0.3333, 0.4052], ["N", 0.8333, 0.6667, 0.4052], ["N", 0.8333, 0.1667, 0.4052], ["Ga", 0.0, 0.5, 0.3648], ["Ga", 0.1667, 0.8333, 0.3648], ["Ga", 0.0, 0.0, 0.3648], ["Ga", 0.1667, 0.3333, 0.3648], ["Ga", 0.3333, 0.6667, 0.3648], ["Ga", 0.3333, 0.1667, 0.3648], ["Ga", 0.5, 0.5, 0.3648], ["Ga", 0.6667, 0.8333, 0.3648], ["Ga", 0.5, 0.0, 0.3648], ["Ga", 0.6667, 0.3333, 0.3648], ["Ga", 0.8333, 0.6667, 0.3648], ["Ga", 0.8333, 0.1667, 0.3648], ["N", 0.1667, 0.6667, 0.3516], ["N", 0.3333, 1.0, 0.3516], ["N", 0.1667, 0.1667, 0.3516], ["N", 0.3333, 0.5, 0.3516], ["N", 0.5, 0.8333, 0.3516], ["N", 0.5, 0.3333, 0.3516], ["N", 0.6667, 0.6667, 0.3516], ["N", 0.8333, 1.0, 0.3516], ["N", 0.6667, 0.1667, 0.3516], ["N", 0.8333, 0.5, 0.3516], ["N", 0.0, 0.8333, 0.3516], ["N", 1.0, 0.3333, 0.3516], ["H", 0.3333, 1.0, 0.3305], ["H", 0.1667, 0.1667, 0.3305], ["H", 0.3333, 0.5, 0.3305], ["H", 0.5, 0.8333, 0.3305], ["H", 0.6667, 0.6667, 0.3305], ["H", 0.6667, 0.1667, 0.3305], ["H", 0.8333, 0.5, 0.3305], ["H", 0.0, 0.8333, 0.3305], ["H", 1.0, 0.3333, 0.3305], ["Ga", 0.9991, 0.4991, 0.9989], ["Ga", 0.1695, 0.8338, 0.0005], ["Ga", 0.0023, 0.0023, 0.0019], ["Ga", 0.1714, 0.3325, 0.0005], ["Ga", 0.3386, 0.6662, 0.9998], ["Ga", 0.334, 0.1685, 0.9989], ["Ga", 0.5107, 0.5022, 0.9992], ["Ga", 0.6687, 0.8369, 0.9989], ["Ga", 0.4984, 0.0004, 0.9986], ["Ga", 0.6679, 0.3331, 0.0019], ["Ga", 0.836, 0.6701, 0.0021], ["Ga", 0.8314, 0.1645, 0.0003], ["N", 0.1678, 0.6641, 0.0126], ["N", 0.3337, 0.0016, 0.0128], ["N", 0.1703, 0.1684, 0.0144], ["N", 0.3407, 0.5002, 0.0123], ["N", 0.4989, 0.8356, 0.0128], ["N", 0.5011, 0.3329, 0.0132], ["N", 0.6685, 0.6704, 0.0137], ["N", 0.8352, 0.0023, 0.0138], ["N", 0.6655, 0.1649, 0.0135], ["N", 0.8359, 0.5001, 0.0136], ["N", 0.004, 0.8344, 0.0139], ["N", 0.0024, 0.3341, 0.0121], ["Ga", 0.1668, 0.6661, 0.0532], ["Ga", 0.3338, 0.0006, 0.0532], ["Ga", 0.1676, 0.167, 0.054], ["Ga", 0.3348, 0.5002, 0.0532], ["Ga", 0.5, 0.8341, 0.0531], ["Ga", 0.4994, 0.3332, 0.0535], ["Ga", 0.6663, 0.6674, 0.0537], ["Ga", 0.8332, 0.0001, 0.0537], ["Ga", 0.6661, 0.1657, 0.0537], ["Ga", 0.8343, 0.5, 0.0539], ["Ga", 0.001, 0.8336, 0.054], ["Ga", 0.0004, 0.3336, 0.0531], ["N", 0.0, 0.5, 0.0668], ["N", 0.1667, 0.8333, 0.0668], ["N", 0.0, 0.0, 0.0668], ["N", 0.1667, 0.3333, 0.0668], ["N", 0.3333, 0.6667, 0.0668], ["N", 0.3333, 0.1667, 0.0668], ["N", 0.5, 0.5, 0.0668], ["N", 0.6667, 0.8333, 0.0668], ["N", 0.5, 0.0, 0.0668], ["N", 0.6667, 0.3333, 0.0668], ["N", 0.8333, 0.6667, 0.0668], ["N", 0.8333, 0.1667, 0.0668], ["Ga", 0.0, 0.5, 0.1072], ["Ga", 0.1667, 0.8333, 0.1072], ["Ga", 0.0, 0.0, 0.1072], ["Ga", 0.1667, 0.3333, 0.1072], ["Ga", 0.3333, 0.6667, 0.1072], ["Ga", 0.3333, 0.1667, 0.1072], ["Ga", 0.5, 0.5, 0.1072], ["Ga", 0.6667, 0.8333, 0.1072], ["Ga", 0.5, 0.0, 0.1072], ["Ga", 0.6667, 0.3333, 0.1072], ["Ga", 0.8333, 0.6667, 0.1072], ["Ga", 0.8333, 0.1667, 0.1072], ["N", 0.1667, 0.6667, 0.1205], ["N", 0.3333, 1.0, 0.1205], ["N", 0.1667, 0.1667, 0.1205], ["N", 0.3333, 0.5, 0.1205], ["N", 0.5, 0.8333, 0.1205], ["N", 0.5, 0.3333, 0.1205], ["N", 0.6667, 0.6667, 0.1205], ["N", 0.8333, 1.0, 0.1205], ["N", 0.6667, 0.1667, 0.1205], ["N", 0.8333, 0.5, 0.1205], ["N", 0.0, 0.8333, 0.1205], ["N", 1.0, 0.3333, 0.1205], ["Ga", 0.1667, 0.6667, 0.1609], ["Ga", 0.3333, 1.0, 0.1609], ["Ga", 0.1667, 0.1667, 0.1609], ["Ga", 0.3333, 0.5, 0.1609], ["Ga", 0.5, 0.8333, 0.1609], ["Ga", 0.5, 0.3333, 0.1609], ["Ga", 0.6667, 0.6667, 0.1609], ["Ga", 0.8333, 1.0, 0.1609], ["Ga", 0.6667, 0.1667, 0.1609], ["Ga", 0.8333, 0.5, 0.1609], ["Ga", 0.0, 0.8333, 0.1609], ["Ga", 1.0, 0.3333, 0.1609], ["N", 0.0, 0.5, 0.1741], ["N", 0.1667, 0.8333, 0.1741], ["N", 0.0, 0.0, 0.1741], ["N", 0.1667, 0.3333, 0.1741], ["N", 0.3333, 0.6667, 0.1741], ["N", 0.3333, 0.1667, 0.1741], ["N", 0.5, 0.5, 0.1741], ["N", 0.6667, 0.8333, 0.1741], ["N", 0.5, 0.0, 0.1741], ["N", 0.6667, 0.3333, 0.1741], ["N", 0.8333, 0.6667, 0.1741], ["N", 0.8333, 0.1667, 0.1741], ["Ga", 0.0, 0.5, 0.2145], ["Ga", 0.1667, 0.8333, 0.2145], ["Ga", 0.0, 0.0, 0.2145], ["Ga", 0.1667, 0.3333, 0.2145], ["Ga", 0.3333, 0.6667, 0.2145], ["Ga", 0.3333, 0.1667, 0.2145], ["Ga", 0.5, 0.5, 0.2145], ["Ga", 0.6667, 0.8333, 0.2145], ["Ga", 0.5, 0.0, 0.2145], ["Ga", 0.6667, 0.3333, 0.2145], ["Ga", 0.8333, 0.6667, 0.2145], ["Ga", 0.8333, 0.1667, 0.2145], ["N", 0.1667, 0.6667, 0.2277], ["N", 0.3333, 1.0, 0.2277], ["N", 0.1667, 0.1667, 0.2277], ["N", 0.3333, 0.5, 0.2277], ["N", 0.5, 0.8333, 0.2277], ["N", 0.5, 0.3333, 0.2277], ["N", 0.6667, 0.6667, 0.2277], ["N", 0.8333, 1.0, 0.2277], ["N", 0.6667, 0.1667, 0.2277], ["N", 0.8333, 0.5, 0.2277], ["N", 0.0, 0.8333, 0.2277], ["N", 1.0, 0.3333, 0.2277], ["H", 0.3333, 1.0, 0.2488], ["H", 0.1667, 0.1667, 0.2488], ["H", 0.3333, 0.5, 0.2488], ["H", 0.5, 0.8333, 0.2488], ["H", 0.6667, 0.6667, 0.2488], ["H", 0.6667, 0.1667, 0.2488], ["H", 0.8333, 0.5, 0.2488], ["H", 0.0, 0.8333, 0.2488], ["H", 1.0, 0.3333, 0.2488], ["O", 0.3849, 0.0691, 0.8937], ["Al", 0.3675, 0.8066, 0.6911], ["Zn", 0.9932, 0.6807, 0.8472], ["Zn", 0.0014, 0.8369, 0.6354], ["O", 0.376, 0.7071, 0.8775], ["O", 0.5823, 0.8763, 0.817], ["Zn", 0.3475, 0.0341, 0.9382], ["Al", 0.9866, 0.5076, 0.7991], ["Al", 0.5327, 0.2688, 0.639], ["O", 0.7831, 0.9991, 0.7084], ["O", 0.135, 0.9132, 0.7632], ["O", 0.574, 0.3635, 0.7639], ["O", 0.3703, 0.1952, 0.6192], ["Zn", 0.6785, 0.5298, 0.737], ["Al", 0.5573, 0.1903, 0.8846], ["Zn", 0.7264, 0.0397, 0.8389], ["Al", 0.1394, 0.3917, 0.687], ["O", 0.1761, 0.8183, 0.9616], ["O", 0.6614, 0.8677, 0.9631], ["Al", 0.4519, 0.6053, 0.8867], ["Zn", 0.6866, 0.2786, 0.8269], ["O", 0.7094, 0.7285, 0.6684], ["Al", 0.6048, 0.5762, 0.6502], ["O", 0.9312, 0.539, 0.6631], ["O", 0.8583, 0.6654, 0.7572], ["O", 0.1782, 0.3168, 0.962], ["O", 0.0178, 0.517, 0.9592], ["O", 0.6768, 0.3435, 0.9629], ["Al", 0.9366, 0.5733, 0.7443], ["Al", 0.526, 0.4361, 0.7931], ["O", 0.0907, 0.3074, 0.8584], ["Zn", 0.2835, 0.0465, 0.6924], ["Zn", 0.601, 0.1797, 0.695], ["Al", 0.0501, 0.4194, 0.841], ["O", 0.0196, 0.0055, 0.9647], ["Zn", 0.3613, 0.4896, 0.9462], ["Al", 0.8924, 0.4345, 0.6921], ["O", 0.324, 0.9067, 0.7139], ["O", 0.1198, 0.6791, 0.7445], ["O", 0.2624, 0.3834, 0.7087], ["O", 0.6068, 0.6587, 0.9054], ["O", 0.1446, 0.8131, 0.6167], ["O", 0.3997, 0.9486, 0.7694], ["O", 0.3495, 0.6575, 0.7076], ["Al", 0.3337, 0.5082, 0.6349], ["O", 0.6097, 0.8782, 0.7637], ["O", 0.8486, 0.0579, 0.8749], ["Al", 0.7014, 0.5054, 0.9491], ["O", 0.8747, 0.1734, 0.6142], ["O", 0.0338, 0.2292, 0.672], ["O", 0.6505, 0.1411, 0.795], ["Zn", 0.7247, 0.8261, 0.7888], ["Zn", 0.0039, 0.0899, 0.7887], ["Al", 0.418, 0.5438, 0.702], ["Al", 0.244, 0.8624, 0.7482], ["O", 0.6694, 0.8661, 0.6144], ["O", 0.8148, 0.4835, 0.7177], ["Zn", 0.4951, 0.6602, 0.7572], ["O", 0.5399, 0.5046, 0.9603], ["Zn", 0.142, 0.3516, 0.8966], ["Al", 0.1592, 0.1382, 0.9452], ["O", 0.8022, 0.6241, 0.8574], ["Zn", 0.3099, 0.961, 0.6387], ["O", 0.165, 0.0016, 0.659], ["Al", 0.5431, 0.9603, 0.788], ["O", 0.8084, 0.5218, 0.9195], ["O", 0.3198, 0.1705, 0.9609], ["O", 0.0656, 0.1773, 0.9191], ["O", 0.9841, 0.9924, 0.6166], ["O", 0.8033, 0.0051, 0.6589], ["O", 0.3476, 0.659, 0.6172], ["Zn", 0.1784, 0.155, 0.6368], ["O", 0.1609, 0.8251, 0.8714], ["Zn", 0.002, 0.835, 0.9464], ["O", 0.4999, 0.5265, 0.6182], ["O", 0.7947, 0.2524, 0.6834], ["O", 0.8323, 0.6637, 0.9644], ["O", 0.3497, 0.3731, 0.7979], ["Al", 0.9854, 0.7911, 0.7803], ["O", 0.8735, 0.8241, 0.9173], ["O", 0.8167, 0.1896, 0.9625], ["O", 0.8374, 0.6515, 0.6192], ["O", 0.9131, 0.8924, 0.7919], ["Al", 0.2226, 0.4064, 0.7857], ["O", 0.659, 0.155, 0.8587], ["O", 0.5557, 0.5944, 0.7252], ["O", 0.6234, 0.1582, 0.7336], ["Zn", 0.671, 0.0152, 0.7353], ["O", 0.5803, 0.3506, 0.8758], ["Zn", 0.7127, 0.2898, 0.7668], ["O", 0.3268, 0.1587, 0.7252], ["Al", 0.1845, 0.6702, 0.95], ["O", 0.5833, 0.6265, 0.7913], ["Al", 0.8622, 0.1374, 0.6832], ["Al", 0.2156, 0.7011, 0.8806], ["Al", 0.2033, 0.9896, 0.8856], ["Al", 0.9566, 0.5032, 0.9228], ["Zn", 0.6886, 0.7807, 0.935], ["Al", 0.6642, 0.1846, 0.9491], ["Zn", 0.9508, 0.9989, 0.9011], ["O", 0.5371, 0.8666, 0.6764], ["Zn", 0.1275, 0.6381, 0.6432], ["Zn", 0.0219, 0.3374, 0.6327], ["O", 0.4771, 0.9923, 0.6177], ["O", 0.1331, 0.6466, 0.9148], ["Zn", 0.1923, 0.5599, 0.7339], ["O", 0.1113, 0.2466, 0.7665], ["O", 0.0901, 0.5699, 0.8591], ["O", 0.0095, 0.6774, 0.8049], ["O", 0.9782, 0.484, 0.6163], ["Al", 0.0049, 0.1242, 0.8535], ["O", 0.5032, 0.0457, 0.961], ["O", 0.683, 0.327, 0.6162], ["Zn", 0.8065, 0.1926, 0.8908], ["O", 0.163, 0.9986, 0.9215], ["Zn", 0.4923, 0.842, 0.6351], ["O", 0.4374, 0.5272, 0.6661], ["O", 0.1261, 0.4648, 0.8068], ["O", 0.658, 0.1857, 0.9134], ["O", 0.5117, 0.5624, 0.8546], ["O", 0.1833, 0.4889, 0.6558], ["O", 0.9055, 0.4369, 0.7676], ["Zn", 0.2269, 0.2418, 0.7378], ["Al", 0.6258, 0.485, 0.8529], ["O", 0.9171, 0.1023, 0.8222], ["O", 0.6149, 0.4084, 0.8202], ["Zn", 0.9932, 0.2689, 0.9446], ["Zn", 0.5213, 0.6856, 0.8275], ["O", 0.0417, 0.4427, 0.7075], ["O", 0.8897, 0.3926, 0.8264], ["O", 0.4716, 0.1509, 0.6677], ["O", 0.2016, 0.3348, 0.618], ["Zn", 0.7838, 0.6594, 0.8948], ["Al", 0.8311, 0.0046, 0.6246], ["Zn", 0.4476, 0.1432, 0.7512], ["O", 0.325, 0.4706, 0.9076], ["Al", 0.6953, 0.8661, 0.6808], ["O", 0.2785, 0.7962, 0.661], ["O", 0.9606, 0.3563, 0.9097], ["O", 0.6439, 0.4409, 0.6542], ["Al", 0.8174, 0.4898, 0.634], ["O", 0.3178, 0.6415, 0.9614], ["O", 0.3, 0.546, 0.7624], ["O", 0.0958, 0.0463, 0.868]]}, "structure_after_r2scan": {"lattice_angstrom": [[9.567, 5.524, 0.0], [-9.567, 5.524, 0.0], [0.0, 0.0, 48.437]], "sites_fractional": [["Ga", 0.9999, 0.5003, 0.5788], ["Ga", 0.1652, 0.8312, 0.5791], ["Ga", 0.9991, 0.9972, 0.5775], ["Ga", 0.1719, 0.3321, 0.5791], ["Ga", 0.3341, 0.6652, 0.5795], ["Ga", 0.3416, 0.1704, 0.5802], ["Ga", 0.5027, 0.5036, 0.5809], ["Ga", 0.6627, 0.8323, 0.577], ["Ga", 0.4973, 0.9978, 0.5807], ["Ga", 0.6693, 0.3307, 0.5782], ["Ga", 0.8331, 0.6646, 0.5803], ["Ga", 0.837, 0.1703, 0.5771], ["N", 0.1678, 0.6656, 0.5662], ["N", 0.3325, 0.0009, 0.5664], ["N", 0.17, 0.1645, 0.5669], ["N", 0.3356, 0.499, 0.5661], ["N", 0.4961, 0.8323, 0.5654], ["N", 0.5042, 0.3377, 0.5665], ["N", 0.6683, 0.6666, 0.5664], ["N", 0.8344, 0.0002, 0.5649], ["N", 0.6658, 0.1629, 0.5659], ["N", 0.8334, 0.4998, 0.5656], ["N", 0.9975, 0.8303, 0.5659], ["N", 0.0068, 0.3363, 0.5657], ["Ga", 0.1672, 0.6666, 0.5259], ["Ga", 0.3334, 0.0003, 0.5261], ["Ga", 0.1678, 0.1667, 0.5259], ["Ga", 0.3341, 0.5003, 0.5259], ["Ga", 0.4989, 0.8335, 0.5256], ["Ga", 0.5005, 0.3344, 0.5261], ["Ga", 0.667, 0.6661, 0.526], ["Ga", 0.8334, 0.9999, 0.525], ["Ga", 0.6658, 0.1655, 0.5256], ["Ga", 0.8334, 0.5004, 0.5256], ["Ga", 0.9994, 0.8323, 0.5256], ["Ga", 0.0016, 0.3344, 0.5255], ["N", 0.0, 0.5, 0.5124], ["N", 0.1667, 0.8333, 0.5124], ["N", 0.0, 0.0, 0.5124], ["N", 0.1667, 0.3333, 0.5124], ["N", 0.3333, 0.6667, 0.5124], ["N", 0.3333, 0.1667, 0.5124], ["N", 0.5, 0.5, 0.5124], ["N", 0.6667, 0.8333, 0.5124], ["N", 0.5, 0.0, 0.5124], ["N", 0.6667, 0.3333, 0.5124], ["N", 0.8333, 0.6667, 0.5124], ["N", 0.8333, 0.1667, 0.5124], ["Ga", 0.0, 0.5, 0.472], ["Ga", 0.1667, 0.8333, 0.472], ["Ga", 0.0, 0.0, 0.472], ["Ga", 0.1667, 0.3333, 0.472], ["Ga", 0.3333, 0.6667, 0.472], ["Ga", 0.3333, 0.1667, 0.472], ["Ga", 0.5, 0.5, 0.472], ["Ga", 0.6667, 0.8333, 0.472], ["Ga", 0.5, 0.0, 0.472], ["Ga", 0.6667, 0.3333, 0.472], ["Ga", 0.8333, 0.6667, 0.472], ["Ga", 0.8333, 0.1667, 0.472], ["N", 0.1667, 0.6667, 0.4588], ["N", 0.3333, 1.0, 0.4588], ["N", 0.1667, 0.1667, 0.4588], ["N", 0.3333, 0.5, 0.4588], ["N", 0.5, 0.8333, 0.4588], ["N", 0.5, 0.3333, 0.4588], ["N", 0.6667, 0.6667, 0.4588], ["N", 0.8333, 1.0, 0.4588], ["N", 0.6667, 0.1667, 0.4588], ["N", 0.8333, 0.5, 0.4588], ["N", 0.0, 0.8333, 0.4588], ["N", 1.0, 0.3333, 0.4588], ["Ga", 0.1667, 0.6667, 0.4184], ["Ga", 0.3333, 1.0, 0.4184], ["Ga", 0.1667, 0.1667, 0.4184], ["Ga", 0.3333, 0.5, 0.4184], ["Ga", 0.5, 0.8333, 0.4184], ["Ga", 0.5, 0.3333, 0.4184], ["Ga", 0.6667, 0.6667, 0.4184], ["Ga", 0.8333, 1.0, 0.4184], ["Ga", 0.6667, 0.1667, 0.4184], ["Ga", 0.8333, 0.5, 0.4184], ["Ga", 0.0, 0.8333, 0.4184], ["Ga", 1.0, 0.3333, 0.4184], ["N", 0.0, 0.5, 0.4052], ["N", 0.1667, 0.8333, 0.4052], ["N", 0.0, 0.0, 0.4052], ["N", 0.1667, 0.3333, 0.4052], ["N", 0.3333, 0.6667, 0.4052], ["N", 0.3333, 0.1667, 0.4052], ["N", 0.5, 0.5, 0.4052], ["N", 0.6667, 0.8333, 0.4052], ["N", 0.5, 0.0, 0.4052], ["N", 0.6667, 0.3333, 0.4052], ["N", 0.8333, 0.6667, 0.4052], ["N", 0.8333, 0.1667, 0.4052], ["Ga", 0.0, 0.5, 0.3648], ["Ga", 0.1667, 0.8333, 0.3648], ["Ga", 0.0, 0.0, 0.3648], ["Ga", 0.1667, 0.3333, 0.3648], ["Ga", 0.3333, 0.6667, 0.3648], ["Ga", 0.3333, 0.1667, 0.3648], ["Ga", 0.5, 0.5, 0.3648], ["Ga", 0.6667, 0.8333, 0.3648], ["Ga", 0.5, 0.0, 0.3648], ["Ga", 0.6667, 0.3333, 0.3648], ["Ga", 0.8333, 0.6667, 0.3648], ["Ga", 0.8333, 0.1667, 0.3648], ["N", 0.1667, 0.6667, 0.3516], ["N", 0.3333, 1.0, 0.3516], ["N", 0.1667, 0.1667, 0.3516], ["N", 0.3333, 0.5, 0.3516], ["N", 0.5, 0.8333, 0.3516], ["N", 0.5, 0.3333, 0.3516], ["N", 0.6667, 0.6667, 0.3516], ["N", 0.8333, 1.0, 0.3516], ["N", 0.6667, 0.1667, 0.3516], ["N", 0.8333, 0.5, 0.3516], ["N", 0.0, 0.8333, 0.3516], ["N", 1.0, 0.3333, 0.3516], ["H", 0.3333, 1.0, 0.3305], ["H", 0.1667, 0.1667, 0.3305], ["H", 0.3333, 0.5, 0.3305], ["H", 0.5, 0.8333, 0.3305], ["H", 0.6667, 0.6667, 0.3305], ["H", 0.6667, 0.1667, 0.3305], ["H", 0.8333, 0.5, 0.3305], ["H", 0.0, 0.8333, 0.3305], ["H", 1.0, 0.3333, 0.3305], ["Ga", 0.9973, 0.4992, 0.9989], ["Ga", 0.168, 0.834, 0.0004], ["Ga", 0.0007, 0.0023, 0.002], ["Ga", 0.1695, 0.3323, 0.0004], ["Ga", 0.3363, 0.6661, 0.9997], ["Ga", 0.332, 0.1683, 0.9987], ["Ga", 0.5087, 0.5026, 0.9991], ["Ga", 0.6665, 0.8369, 0.999], ["Ga", 0.4962, 0.0001, 0.9987], ["Ga", 0.6662, 0.3332, 0.002], ["Ga", 0.8347, 0.6703, 0.0023], ["Ga", 0.8291, 0.1646, 0.0003], ["N", 0.1661, 0.6643, 0.0126], ["N", 0.3321, 0.0017, 0.0128], ["N", 0.169, 0.1686, 0.0144], ["N", 0.3388, 0.5003, 0.0122], ["N", 0.4968, 0.8352, 0.0129], ["N", 0.4993, 0.3331, 0.0132], ["N", 0.6671, 0.6706, 0.0137], ["N", 0.8335, 0.0025, 0.0138], ["N", 0.6635, 0.1649, 0.0136], ["N", 0.8345, 0.5001, 0.0137], ["N", 0.003, 0.8348, 0.014], ["N", 0.0006, 0.3342, 0.0121], ["Ga", 0.1667, 0.6662, 0.0532], ["Ga", 0.3336, 0.0007, 0.0531], ["Ga", 0.1676, 0.1671, 0.0539], ["Ga", 0.3347, 0.5002, 0.0531], ["Ga", 0.4996, 0.834, 0.0531], ["Ga", 0.4991, 0.3332, 0.0534], ["Ga", 0.6661, 0.6674, 0.0536], ["Ga", 0.833, 0.0001, 0.0536], ["Ga", 0.6658, 0.1657, 0.0537], ["Ga", 0.8341, 0.5, 0.0539], ["Ga", 0.0009, 0.8337, 0.054], ["Ga", 0.0002, 0.3336, 0.053], ["N", 0.0, 0.5, 0.0668], ["N", 0.1667, 0.8333, 0.0668], ["N", 0.0, 0.0, 0.0668], ["N", 0.1667, 0.3333, 0.0668], ["N", 0.3333, 0.6667, 0.0668], ["N", 0.3333, 0.1667, 0.0668], ["N", 0.5, 0.5, 0.0668], ["N", 0.6667, 0.8333, 0.0668], ["N", 0.5, 0.0, 0.0668], ["N", 0.6667, 0.3333, 0.0668], ["N", 0.8333, 0.6667, 0.0668], ["N", 0.8333, 0.1667, 0.0668], ["Ga", 0.0, 0.5, 0.1072], ["Ga", 0.1667, 0.8333, 0.1072], ["Ga", 0.0, 0.0, 0.1072], ["Ga", 0.1667, 0.3333, 0.1072], ["Ga", 0.3333, 0.6667, 0.1072], ["Ga", 0.3333, 0.1667, 0.1072], ["Ga", 0.5, 0.5, 0.1072], ["Ga", 0.6667, 0.8333, 0.1072], ["Ga", 0.5, 0.0, 0.1072], ["Ga", 0.6667, 0.3333, 0.1072], ["Ga", 0.8333, 0.6667, 0.1072], ["Ga", 0.8333, 0.1667, 0.1072], ["N", 0.1667, 0.6667, 0.1205], ["N", 0.3333, 1.0, 0.1205], ["N", 0.1667, 0.1667, 0.1205], ["N", 0.3333, 0.5, 0.1205], ["N", 0.5, 0.8333, 0.1205], ["N", 0.5, 0.3333, 0.1205], ["N", 0.6667, 0.6667, 0.1205], ["N", 0.8333, 1.0, 0.1205], ["N", 0.6667, 0.1667, 0.1205], ["N", 0.8333, 0.5, 0.1205], ["N", 0.0, 0.8333, 0.1205], ["N", 1.0, 0.3333, 0.1205], ["Ga", 0.1667, 0.6667, 0.1609], ["Ga", 0.3333, 1.0, 0.1609], ["Ga", 0.1667, 0.1667, 0.1609], ["Ga", 0.3333, 0.5, 0.1609], ["Ga", 0.5, 0.8333, 0.1609], ["Ga", 0.5, 0.3333, 0.1609], ["Ga", 0.6667, 0.6667, 0.1609], ["Ga", 0.8333, 1.0, 0.1609], ["Ga", 0.6667, 0.1667, 0.1609], ["Ga", 0.8333, 0.5, 0.1609], ["Ga", 0.0, 0.8333, 0.1609], ["Ga", 1.0, 0.3333, 0.1609], ["N", 0.0, 0.5, 0.1741], ["N", 0.1667, 0.8333, 0.1741], ["N", 0.0, 0.0, 0.1741], ["N", 0.1667, 0.3333, 0.1741], ["N", 0.3333, 0.6667, 0.1741], ["N", 0.3333, 0.1667, 0.1741], ["N", 0.5, 0.5, 0.1741], ["N", 0.6667, 0.8333, 0.1741], ["N", 0.5, 0.0, 0.1741], ["N", 0.6667, 0.3333, 0.1741], ["N", 0.8333, 0.6667, 0.1741], ["N", 0.8333, 0.1667, 0.1741], ["Ga", 0.0, 0.5, 0.2145], ["Ga", 0.1667, 0.8333, 0.2145], ["Ga", 0.0, 0.0, 0.2145], ["Ga", 0.1667, 0.3333, 0.2145], ["Ga", 0.3333, 0.6667, 0.2145], ["Ga", 0.3333, 0.1667, 0.2145], ["Ga", 0.5, 0.5, 0.2145], ["Ga", 0.6667, 0.8333, 0.2145], ["Ga", 0.5, 0.0, 0.2145], ["Ga", 0.6667, 0.3333, 0.2145], ["Ga", 0.8333, 0.6667, 0.2145], ["Ga", 0.8333, 0.1667, 0.2145], ["N", 0.1667, 0.6667, 0.2277], ["N", 0.3333, 1.0, 0.2277], ["N", 0.1667, 0.1667, 0.2277], ["N", 0.3333, 0.5, 0.2277], ["N", 0.5, 0.8333, 0.2277], ["N", 0.5, 0.3333, 0.2277], ["N", 0.6667, 0.6667, 0.2277], ["N", 0.8333, 1.0, 0.2277], ["N", 0.6667, 0.1667, 0.2277], ["N", 0.8333, 0.5, 0.2277], ["N", 0.0, 0.8333, 0.2277], ["N", 1.0, 0.3333, 0.2277], ["H", 0.3333, 1.0, 0.2488], ["H", 0.1667, 0.1667, 0.2488], ["H", 0.3333, 0.5, 0.2488], ["H", 0.5, 0.8333, 0.2488], ["H", 0.6667, 0.6667, 0.2488], ["H", 0.6667, 0.1667, 0.2488], ["H", 0.8333, 0.5, 0.2488], ["H", 0.0, 0.8333, 0.2488], ["H", 1.0, 0.3333, 0.2488], ["O", 0.3748, 0.0659, 0.8938], ["Al", 0.3531, 0.8005, 0.6914], ["Zn", 0.9806, 0.6782, 0.8473], ["Zn", 0.9987, 0.8347, 0.6355], ["O", 0.3638, 0.7034, 0.8764], ["O", 0.5667, 0.8727, 0.8175], ["Zn", 0.3406, 0.0308, 0.938], ["Al", 0.9715, 0.5041, 0.7994], ["Al", 0.5271, 0.2659, 0.6392], ["O", 0.7621, 0.9938, 0.7086], ["O", 0.1186, 0.9092, 0.7631], ["O", 0.557, 0.3587, 0.7644], ["O", 0.3674, 0.1939, 0.6188], ["Zn", 0.6628, 0.5263, 0.7377], ["Al", 0.5471, 0.1886, 0.885], ["Zn", 0.7125, 0.0357, 0.8396], ["Al", 0.123, 0.3874, 0.6874], ["O", 0.1736, 0.8186, 0.9616], ["O", 0.6559, 0.8675, 0.9635], ["Al", 0.4402, 0.603, 0.8863], ["Zn", 0.6713, 0.2747, 0.8272], ["O", 0.6994, 0.7248, 0.6687], ["Al", 0.5941, 0.5708, 0.6512], ["O", 0.9207, 0.5344, 0.6634], ["O", 0.8422, 0.6608, 0.7576], ["O", 0.1739, 0.316, 0.962], ["O", 0.0141, 0.5172, 0.9593], ["O", 0.6729, 0.3438, 0.9631], ["Al", 0.9207, 0.5696, 0.7445], ["Al", 0.5096, 0.4316, 0.7937], ["O", 0.0748, 0.3027, 0.8585], ["Zn", 0.2705, 0.0406, 0.6927], ["Zn", 0.5817, 0.1801, 0.6968], ["Al", 0.0345, 0.4154, 0.8412], ["O", 0.015, 0.0042, 0.9649], ["Zn", 0.3582, 0.4898, 0.9458], ["Al", 0.8758, 0.4299, 0.6926], ["O", 0.3141, 0.9036, 0.7145], ["O", 0.104, 0.6755, 0.7443], ["O", 0.2458, 0.377, 0.7087], ["O", 0.5948, 0.659, 0.9051], ["O", 0.1428, 0.8141, 0.6164], ["O", 0.382, 0.9441, 0.7702], ["O", 0.334, 0.6514, 0.7082], ["Al", 0.3255, 0.5041, 0.6354], ["O", 0.5904, 0.8722, 0.7641], ["O", 0.8368, 0.0542, 0.8755], ["Al", 0.6986, 0.506, 0.9492], ["O", 0.8692, 0.1696, 0.6144], ["O", 0.0116, 0.2271, 0.6724], ["O", 0.6336, 0.1367, 0.7955], ["Zn", 0.7069, 0.821, 0.7891], ["Zn", 0.9877, 0.0845, 0.7889], ["Al", 0.4019, 0.5375, 0.7025], ["Al", 0.2286, 0.8586, 0.7484], ["O", 0.6674, 0.8624, 0.6142], ["O", 0.7985, 0.4807, 0.7179], ["Zn", 0.4777, 0.655, 0.7577], ["O", 0.5376, 0.5064, 0.9602], ["Zn", 0.1326, 0.3483, 0.8964], ["Al", 0.1528, 0.1364, 0.9451], ["O", 0.7897, 0.6206, 0.8576], ["Zn", 0.3056, 0.9564, 0.6395], ["O", 0.1569, 0.0001, 0.6591], ["Al", 0.5264, 0.956, 0.7886], ["O", 0.803, 0.5219, 0.9195], ["O", 0.3133, 0.1675, 0.9608], ["O", 0.0589, 0.1761, 0.9192], ["O", 0.9801, 0.9911, 0.6169], ["O", 0.7866, 0.0007, 0.659], ["O", 0.3414, 0.6556, 0.6177], ["Zn", 0.1774, 0.1521, 0.6358], ["O", 0.1496, 0.8225, 0.8711], ["Zn", 0.9953, 0.8332, 0.946], ["O", 0.4933, 0.5239, 0.6188], ["O", 0.7735, 0.2483, 0.684], ["O", 0.8313, 0.6622, 0.9648], ["O", 0.3334, 0.3682, 0.7986], ["Al", 0.9696, 0.7873, 0.7805], ["O", 0.8624, 0.821, 0.9177], ["O", 0.8114, 0.1895, 0.9626], ["O", 0.8348, 0.6501, 0.6191], ["O", 0.8953, 0.8873, 0.7918], ["Al", 0.2064, 0.4008, 0.7861], ["O", 0.6476, 0.1524, 0.859], ["O", 0.5396, 0.589, 0.7257], ["O", 0.6056, 0.1547, 0.7347], ["Zn", 0.6444, 0.0051, 0.7351], ["O", 0.5685, 0.3485, 0.8762], ["Zn", 0.6976, 0.2861, 0.7676], ["O", 0.3122, 0.154, 0.7254], ["Al", 0.1804, 0.6697, 0.9497], ["O", 0.5653, 0.6222, 0.7919], ["Al", 0.84, 0.1327, 0.6834], ["Al", 0.2038, 0.6983, 0.8801], ["Al", 0.193, 0.9873, 0.8854], ["Al", 0.9506, 0.5025, 0.9229], ["Zn", 0.6783, 0.7812, 0.9346], ["Al", 0.6586, 0.1846, 0.9491], ["Zn", 0.9422, 0.9963, 0.9015], ["O", 0.5204, 0.8544, 0.6761], ["Zn", 0.1179, 0.6322, 0.6435], ["Zn", 0.0128, 0.3328, 0.6334], ["O", 0.4719, 0.9859, 0.6181], ["O", 0.1266, 0.6455, 0.9147], ["Zn", 0.1755, 0.5542, 0.7345], ["O", 0.0965, 0.2412, 0.7669], ["O", 0.0758, 0.5657, 0.8595], ["O", 0.9949, 0.6742, 0.8051], ["O", 0.9729, 0.4819, 0.6166], ["Al", 0.9907, 0.1193, 0.8536], ["O", 0.4984, 0.0455, 0.9613], ["O", 0.6778, 0.3258, 0.6164], ["Zn", 0.7975, 0.192, 0.8909], ["O", 0.1535, 0.996, 0.9214], ["Zn", 0.4921, 0.8377, 0.6347], ["O", 0.4265, 0.5203, 0.6668], ["O", 0.1104, 0.4604, 0.807], ["O", 0.6494, 0.1857, 0.9135], ["O", 0.4991, 0.5588, 0.8546], ["O", 0.1753, 0.4852, 0.6563], ["O", 0.8897, 0.4338, 0.7679], ["Zn", 0.2113, 0.2361, 0.738], ["Al", 0.6134, 0.4821, 0.8531], ["O", 0.9015, 0.0974, 0.8225], ["O", 0.6001, 0.4045, 0.8204], ["Zn", 0.9881, 0.2683, 0.9447], ["Zn", 0.5036, 0.6822, 0.828], ["O", 0.0252, 0.4382, 0.7079], ["O", 0.8747, 0.3892, 0.8266], ["O", 0.4603, 0.1475, 0.6676], ["O", 0.1955, 0.3313, 0.6185], ["Zn", 0.7717, 0.657, 0.895], ["Al", 0.8266, 0.0018, 0.6253], ["Zn", 0.4306, 0.1399, 0.7524], ["O", 0.3151, 0.4691, 0.9075], ["Al", 0.6818, 0.8605, 0.6811], ["O", 0.2578, 0.7902, 0.6626], ["O", 0.9526, 0.3542, 0.9102], ["O", 0.6363, 0.4376, 0.6545], ["Al", 0.8104, 0.4881, 0.6342], ["O", 0.3134, 0.6404, 0.9614], ["O", 0.2833, 0.5395, 0.7627], ["O", 0.0849, 0.0443, 0.868]]}, "definitions": "The barrier for holes is the channel's valence edge less the insulator's, and that for electrons is the insulator's conduction edge less the channel's. By our own rule, the glass's valence edge passes over one filled level for every 20 anions, which in oxides usually puts it 0.2 to 0.7 eV under the highest, and with nitrogen can put it further. Its conduction edge passes over up to as many empty levels that are spread over fewer than ten atoms.", "run_times": ["r²SCAN and HSE06 on the channel's crystal (4 atoms): 11 s on 16 vCPUs (Intel Xeon).", "melt, quench and vibrations of the glass with PET-MAD, 6 runs (135 atoms): 1,698 to 4,208 s each on 4 vCPUs (AMD EPYC, Intel Xeon).", "r²SCAN relaxation of the glass in the DFT code, 6 runs (135 atoms): 118 to 865 s each on 16 vCPUs (AMD EPYC, Intel Xeon).", "levels of the glass in the DFT code, once with HSE06 and twice with dielectric-dependent PBE0, 6 runs (135 atoms): 339 to 530 s each on 16 vCPUs (AMD EPYC).", "melt and quench of the insulator on the channel with PET-MAD, 10 runs (312 atoms): 685 to 1,460 s each on 16 vCPUs (AMD EPYC, Intel Xeon).", "r²SCAN relaxation of the stack in the DFT code, 10 runs (402 atoms): 312 to 568 s each on 16 vCPUs (AMD EPYC, Intel Xeon)."]}